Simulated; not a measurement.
{"formula": "SnH6C2OSF2", "space_group": "P-1", "property": "relaxed structure and formation energy", "method": {"name": "r²SCAN+rVV10", "program": "dft", "known_error": "On molecular and organic crystals with hydrogen in our tests, none with a Hubbard U, it put 14 formation energies 0.1 eV per atom below their measured enthalpies, and made volumes 5% too small, on average. Its competing phases and elements may have used any of our builds. Put on one zero, their energies agreed within 0.13 meV per atom in nine of ten, but about one magnetic run in fifty ended in another state."}, "notes": ["The values with spin–orbit coupling rest on a further run, with no atom moved. All the others leave it out.", "The hull is built from a list of measured and predicted phases of these elements, in the same method. Most of those were relaxed by a learned potential and then loosely by DFT, which in a few left the potential's cell as it was.", "The formation energy leaves out zero-point energy, which matters with so much hydrogen.", "The cohesive energy is relative to free atoms, and not to free molecules.", "An organic compound can lie far above the hull and still keep, since its bonds change only over high barriers.", "A label such as H1 counts that element's sites, in the structure's order.", "Our list of phases has no other structure of this formula, so none was compared.", "In a crystal of molecules, the gap in r²SCAN+rVV10 was typically 35 to 45% narrower than by G₀W₀ in our tests."], "values": {"formation_energy_eV_per_atom": -0.798, "energy_above_hull_meV_per_atom": 150, "cohesive_energy_eV_per_atom": 3.92, "band_gap_eV": 4.33, "gap_is_direct": false, "least_direct_gap_eV": 4.55, "density_g_per_cm3": 2.64, "volume_Å3_per_atom": 11.37, "magnetic_order": "none", "formation_energy_with_spin_orbit_eV_per_atom": -0.795, "band_gap_with_spin_orbit_eV": 4.31, "least_direct_gap_with_spin_orbit_eV": 4.54, "dimensions_of_bonding": 0, "is_polar": false, "nearest_neighbours_Å": {"H–C": 1.09, "O–S": 1.54, "Sn–F": 2.04}, "neighbours": {"Sn": "4 F (3 at 2.04 to 2.26 and 1 at 2.57 Å) and 1 O at 2.37 Å", "H1, H2, H3, H4, H5 and H6": "1 C at 1.09 Å", "C1 and C2": "3 H at 1.09 Å and 1 S at 1.79 Å", "O": "1 S at 1.54 Å and 1 Sn at 2.37 Å (S–O–Sn 122°)", "S": "1 O at 1.54 Å and 2 C at 1.79 Å", "F1": "2 Sn at 2.14 and 2.26 Å (108° apart)", "F2": "2 Sn at 2.04 and 2.57 Å (110° apart)"}, "shortest_distances_of_other_pairs_Å": {"Sn–Sn": 3.56}, "lowest_mixture_of_other_formulas": [{"formula": "CH4", "space_group": "I-43m", "share_of_atoms": 0.337, "formation_energy_eV_per_atom": -0.258, "structure_is_from": "the Materials Project"}, {"formula": "(H3O)2SnF6·4H2O", "space_group": "P2_1/c", "share_of_atoms": 0.26, "formation_energy_eV_per_atom": -1.515, "structure_is_by_analogy": true}, {"formula": "SnS2", "space_group": "P-3m1", "share_of_atoms": 0.115, "formation_energy_eV_per_atom": -0.521, "structure_is_from": "the Materials Project"}, {"formula": "Sn3F8", "space_group": "P2_1/c", "share_of_atoms": 0.106, "formation_energy_eV_per_atom": -2.616, "structure_is_from": "the Materials Project"}, {"formula": "(H3O)F", "space_group": "Pnma", "share_of_atoms": 0.096, "formation_energy_eV_per_atom": -1.363, "structure_is_from": "the Materials Project"}, {"formula": "C", "share_of_atoms": 0.086}], "energy_above_that_mixture_meV_per_atom": 150}, "measured": ["Measured at 100 K: a = 5.672 Å, b = 7.760 Å, c = 7.880 Å, α = 71.72°, β = 72.91° and γ = 74.87° (Gurnani et al., Dalton Transactions, 2013; COD 7023105). The relaxed volume is 4.4% smaller. In the measured cell, the relaxed fractional coordinates put every atom but H within 0.06 Å of its measured place, and every H within 0.17 Å. A measured place of H is often rough, above all where it was found with X-rays, which hardly see H and put it too near the atom that it is bonded to.", "Measured: volume 11.90 Å³/atom (100 K, diffraction)."], "structure": {"cell": {"a": 5.536, "b": 7.683, "c": 7.774, "alpha": 72.17, "beta": 72.99, "gamma": 74.97}, "sites": [["Sn", "2i", 0.1839, 0.4551, 0.1678], ["H", "2i", 0.1396, 0.7804, 0.4736], ["H", "2i", 0.1827, 0.1603, 0.8711], ["H", "2i", 0.2151, 0.9178, 0.8887], ["H", "2i", 0.2178, 0.0814, 0.6664], ["H", "2i", 0.44, 0.6581, 0.3651], ["H", "2i", 0.4288, 0.7789, 0.5347], ["C", "2i", 0.2675, 0.0489, 0.8], ["C", "2i", 0.3458, 0.7771, 0.4243], ["O", "2i", 0.2834, 0.142, 0.3364], ["S", "2i", 0.3914, 0.9815, 0.2398], ["F", "2i", 0.0672, 0.6579, 0.9136], ["F", "2i", 0.4604, 0.3488, 0.9678]], "relaxed_in": "r²SCAN+rVV10", "before_relaxation": {"source": "a measured one from the Crystallography Open Database", "space_group": "P-1", "cell": {"a": 5.672, "b": 7.76, "c": 7.88, "alpha": 71.72, "beta": 72.91, "gamma": 74.87}, "sites": [["Sn", "2i", 0.1843, 0.4508, 0.1636], ["H", "2i", 0.1596, 0.7844, 0.4693], ["H", "2i", 0.1945, 0.1482, 0.8591], ["H", "2i", 0.2178, 0.9351, 0.8704], ["H", "2i", 0.2306, 0.0856, 0.6766], ["H", "2i", 0.4163, 0.671, 0.3741], ["H", "2i", 0.4169, 0.7759, 0.5193], ["C", "2i", 0.2752, 0.0503, 0.7956], ["C", "2i", 0.3405, 0.7808, 0.4209], ["O", "2i", 0.2866, 0.1431, 0.3336], ["S", "2i", 0.3925, 0.9827, 0.2395], ["F", "2i", 0.0603, 0.6587, 0.9142], ["F", "2i", 0.4534, 0.3515, 0.9657]]}}, "notes_on_the_results": {"notes": ["DFT reaches this structure both by itself and after a learned potential has taken the relaxation's first steps. No distortion of lower symmetry was looked for, except any that an order of spins or orbitals brings, so the crystal may be unstable against one.", "Through its 1 O and 4 F, Sn shares edges with 2 Sn. That count leaves out C and S.", "The strongest bonds, judged by their lengths, form separate Sn₂H₁₂C₄O₂S₂F₄ groups, and the shortest contact between those is H–F at 2.28 Å. Between atoms other than H it is Sn–F at 2.57 Å.", "The formation energy is relative to grey Sn, H₂ molecules, graphite, O₂ molecules, orthorhombic S₈ and F₂ molecules.", "No moments survive from a start with parallel spins.", "The band gap is indirect, from a point near k = (0.01, 0.37, 0.07) to a point near k = (0.51, −0.01, 0.34). The least direct gap lies at a point near k = (0.5, −0.03, 0.17). Here k is in the reciprocal axes of the conventional cell."]}, "run_times": {"relaxation_and_ground_state": ["The learned potential PET-MAD, first guess at the structure, which DFT may not use (26 atoms): 19 s on 4 vCPUs (AMD EPYC).", "r²SCAN+rVV10 single point, 2 runs (26 atoms, 36 k-points, spin-polarised): 8 to 11 s each on 16 vCPUs (AMD EPYC).", "r²SCAN+rVV10 single point (26 atoms, 24 k-points): 10 s on 4 vCPUs (AMD EPYC).", "r²SCAN+rVV10 relaxation, 4 runs (26 atoms): from 11 s (24 k-points, 7 steps) to 19 s (36 k-points, 12 steps) on 16 vCPUs (AMD EPYC), summing to 58 s.", "r²SCAN+rVV10 single point with band energies, 3 runs (26 atoms, 36 k-points): from 6 s (bands at 15 k-points) to 9 s (bands at 53 k-points) on 16 vCPUs (AMD EPYC), summing to 24 s.", "r²SCAN+rVV10+SOC single point with band energies (26 atoms, 24 k-points, bands at 16 k-points): 11 s on 16 vCPUs (AMD EPYC).", "Together these used 32 vCPU-minutes."]}}